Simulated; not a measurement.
{"formula": "Pd4PtAu3", "space_group": "I4/mmm", "property": "Mössbauer parameters", "of": {"nucleus": "197Au"}, "method": {"name": "r²SCAN", "program": "dft", "known_error": "Those of linear gold(I) were 11 to 38% too small, and those of square-planar gold(III) up to 1.9 mm/s off, most of all where the measured one is near zero. These runs use the DFT code's usual PAW data, as the ground state did."}, "notes": ["The hyperfine field rests on the calculated magnetic order, leaves out its orbital and dipolar parts, which can be as large, and isn't given as a value. It has hardly been tested at this nucleus, and may be several times off.", "Spin–orbit coupling is left out, which can move the gradients at and beside Pt and Au. In our tests it moved some heavy elements' by next to nothing, and Bi's in Bi₂Se₃ by over half.", "The gradients are those of the magnetic state, whose order, uneven filling of the orbitals or slight distortion can give a site a gradient or an asymmetry that the structure's symmetry forbids.", "The remaining notes are on the crystal's structure and ground state.", "The magnetic orders were compared without spin–orbit coupling, which is strong on Pt, and can change which is lowest."], "caution": "Some of these results are doubtful; see the notes after them.", "values": {"sites": {"Au1": {"isomer_shift_mm_per_s": null, "quadrupole_splitting_mm_per_s": 0.14, "Vzz_1e21_V_per_m2": 1.3, "asymmetry": 0, "Vzz_axis": "along c", "contact_hyperfine_field_T": null}, "Au2": {"isomer_shift_mm_per_s": null, "quadrupole_splitting_mm_per_s": 0.03, "contact_hyperfine_field_T": null}}}, "structure": {"cell": {"a": 4.002, "c": 15.883}, "sites": [["Pd", "8g", 0, 0.5, 0.1228], ["Pt", "2a", 0, 0, 0], ["Au", "2b", 0, 0, 0.5], ["Au", "4e", 0, 0, 0.2498]], "relaxed_in": "r²SCAN", "starting_structure": "a calculated one from the Alexandria database"}, "ground_state": {"method": "r²SCAN", "program": "dft", "energy_above_hull_meV_per_atom": 34, "magnetic_order": "ferromagnetic", "kind_of_order_is_decided_in_this_method": false}, "notes_on_the_results": {"notes": ["The parameters are for atoms at rest. Velocities are for the γ ray of 77.3 keV. The splitting has the sign of eQVzz, for the ground level's tabulated quadrupole moment Q of +547 mb (Stone, IAEA, INDC(NDS)-0833, 2021). A site's number counts its element's sites in the structure's order.", "At Au1 the isomer shift comes out as +0.59 mm/s.", "At Au1 the calculation gives a contact hyperfine field of −6.0 T, counted as positive along the crystal's net spin moment.", "At Au2 the isomer shift comes out as +0.28 mm/s.", "At Au2, a coarser mesh of k-points changes the quadrupole splitting by 0.01 mm/s.", "So its gradient, in 10²¹ V/m², isn't given as a value: Vzz = +0.29 along c and η = 0.", "At Au2 the calculation gives a contact hyperfine field of −12.0 T, counted as positive along the crystal's net spin moment.", "By Löwdin's projections in the DFT code, Au1's d orbitals hold 9.69 electrons, and dxy + dx²−y² − (dxz + dyz)/2 − dz² is −0.03, with z along the axis of Vzz; Au2's d orbitals hold 9.73 electrons, and dxy + dx²−y² − (dxz + dyz)/2 − dz² is −0.01, with z along the axis of Vzz. These counts move charge from anions to cations, so they compare only between sites with like neighbours, and to about 0.03 electron. A positive imbalance makes Vzz more positive, but uneven p orbitals, which aren't counted, often outweigh it.", "The isomer shift is against a source in Pt, from the density at the nucleus by a straight line that is fitted to the measured shifts of 12 sites. It misses those by nearly a fifth of their range, so the shift isn't given as a value.", "The remaining notes are on the crystal's structure and ground state.", "The magnetic order is undecided, since the lowest states are too close to rank with confidence. DFT often gives a metal weak moments that the real one lacks, so this one's may not be real.", "Spin–orbit coupling takes the ground state's density of states at the Fermi level from 0.69 to 0.94 per eV per atom. So large a change may come from a sharp peak, and is then unreliable.", "Spin–orbit coupling takes the ground state's largest spin moment from 0.33 to 0.15 μB."]}, "run_times": {"this_property": ["r²SCAN single point with electric field gradients (8 atoms, 3,087 k-points, spin-polarised): 56 s on 16 vCPUs (Intel Xeon).", "r²SCAN single point with electric field gradients on a coarser k-mesh as a check (8 atoms, 1,600 k-points, spin-polarised): 4.2 min on 4 vCPUs (Intel Xeon).", "r²SCAN single point (8 atoms, 784 k-points, spin-polarised): 96 s on 4 vCPUs (AMD EPYC).", "Together these used 38 vCPU-minutes."]}}